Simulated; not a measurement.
{"material": "amorphous Sn₄₇Zn₄₀In₁₃ oxide", "family": "amorphous oxide semiconductors", "design": {"base": "Sn", "second": "In", "second_percent": 13, "third": "Zn", "third_percent": 40, "fourth": null, "fourth_percent": 0}, "nominal_atomic_percent": {"In": 5.13, "O": 60.55, "Sn": 18.54, "Zn": 15.78}, "method": "One cell of this glass, which learned potentials quenched from the melt and DFT then relaxed. One cell's values scatter about the glass's. Springs kept the hot anions from pairing. So fast a quench leaves more disorder than a real glass has, and the composition may really crystallise or unmix. VASP then calculated the cells in r²SCAN+rVV10 at one k-point, without spin. A cell counts as relaxed if no force is over 0.15 eV/Å. A learned potential proposes how the ions follow a strain or a field, and directions in which it slides are pinned. That can leave one cell's modulus a fifth too high. The moduli are Voigt's averages, an upper bound. Neighbours are counted within 1.32 times the cation's usual distance to its three nearest anions, and their means are over the cations. The mean bond length averages each kind of bond's median. The formation energy is from the elements' crystals and molecules, whose runs had their own cutoff and k-meshes, with no correction. The electrons' responses are plain r²SCAN's. ε∞ is from our DFT code, by perturbation theory on a 3×3×3 mesh, with the cells as VASP had relaxed them. The ions' part of κ is VASP's, with Born charges from a finite field at one k-point. The spectrum is VASP's, of independent electrons on a 3×3×3 mesh, with the empty bands raised by HSE06's shift. Tauc's line is fitted where α is 30,000 to 200,000 per cm, and no gap is given where it ends well below the cells' lowest transitions. The index is at 633 nm, from our DFT code's ε∞, with that spectrum's dispersion.", "check_against_measurements": {"summary": "Against measurements on dense films and bulk glasses of oxides and oxynitrides, this method's mean error, and its root-mean-square error in a change, were: density 1% low and 5% (45 cases); Young's modulus 18% low and 21% (29 cases); index 1% high and 3% (34 cases); dielectric constant κ 3% low and 37% (76 cases); Tauc gap 13% low and 23% (31 cases, and 1 with no value). Over amorphous materials of all sorts, they were 1% high and 2% for 50 bond lengths, and 1% high and 13% for 53 coordination numbers. No formation energy or thermal conductivity was compared. Those cases had ε∞ from VASP's finite field at one k-point, so the index and κ with our DFT code's ε∞ haven't been compared with measurements.", "properties": {"density": {"bar": "met", "least_change_taken_as_resolved": "12%"}, "Young's modulus": {"bar": "missed, with an error in a change of 21% (23% among films), against a bar of 11% and 64% for predicting no change", "least_change_taken_as_resolved": "26%"}, "refractive index": {"bar": "missed, with an error in a change of 4.1% among films, against a bar of 3.5% and 19% for predicting no change", "least_change_taken_as_resolved": "7%"}, "dielectric constant κ": {"bar": "missed, with an error in a change of 37% (45% among films), against a bar of 15% and 90% for predicting no change", "least_change_taken_as_resolved": "57%"}, "mean bond length": {"bar": "missed, with an error in a change of 2.7% among films, against a bar of 2% and 22% for predicting no change", "least_change_taken_as_resolved": "4%"}, "mean coordination number": {"bar": "missed, with an error in a change of 13% (15% among films), against a bar of 10% and 69% for predicting no change", "least_change_taken_as_resolved": "17%"}}}, "atoms_in_the_cell": {"In": 6, "O": 63, "Sn": 19, "Zn": 16}, "density_g_per_cm3": 6.326, "youngs_modulus_gpa": 115.828, "mean_coordination": 5.171, "mean_bond_length_angstrom": 2.061, "formation_energy_ev_per_atom": -1.682, "static_dielectric_constant": 14.488, "refractive_index": 2.14, "bulk_modulus_gpa": 110.76, "shear_modulus_gpa": 43.685, "electronic_dielectric_constant": 4.324, "hse06_gap_between_levels_at_gamma_ev": 2.156, "failures": [], "structure_from_the_learned_potential": {"cubic_cell_side_angstrom": 10.942, "positions_angstrom": {"In": [[10.131, 1.319, 2.451], [3.763, 5.761, 8.259], [2.536, 0.111, 4.604], [2.432, 1.428, 0.545], [1.47, 3.656, 9.316], [5.321, 10.528, 9.622]], "O": [[4.438, 1.224, 10.82], [1.088, 2.194, 1.945], [6.788, 9.216, 8.701], [0.266, 0.652, 4.375], [4.618, 7.71, 8.028], [3.379, 1.585, 3.461], [0.32, 9.982, 8.6], [3.972, 4.012, 2.149], [3.015, 7.161, 5.671], [5.95, 0.754, 7.961], [8.771, 0.057, 8.778], [1.51, 9.871, 6.278], [9.702, 4.105, 6.26], [1.127, 3.375, 4.874], [2.555, 9.265, 3.417], [8.638, 8.889, 0.479], [1.995, 7.75, 8.394], [7.08, 8.682, 6.182], [10.776, 6.08, 7.509], [6.878, 0.092, 0.232], [2.198, 4.583, 7.683], [9.79, 7.876, 9.406], [5.959, 5.404, 4.079], [1.458, 4.921, 2.386], [3.211, 10.242, 8.519], [0.158, 1.627, 7.159], [8.248, 0.307, 2.825], [0.295, 6.749, 4.275], [2.906, 3.456, 10.814], [0.666, 8.945, 0.097], [4.096, 5.844, 10.358], [8.67, 6.179, 4.023], [6.411, 0.083, 5.305], [5.438, 10.524, 2.409], [10.194, 0.5, 0.427], [8.666, 0.976, 6.16], [7.883, 3.297, 8.182], [6.391, 2.345, 2.979], [7.947, 8.413, 3.126], [10.079, 6.63, 1.257], [5.567, 5.701, 6.864], [4.127, 10.03, 5.778], [6.819, 6.696, 9.574], [10.608, 9.313, 3.095], [3.61, 4.2, 4.812], [1.55, 1.501, 9.546], [9.534, 3.218, 1.233], [1.14, 5.372, 10.684], [2.913, 1.466, 6.496], [7.461, 5.87, 1.366], [9.166, 2.555, 3.959], [6.113, 2.696, 5.582], [4.268, 8.986, 10.737], [10.008, 8.342, 6.133], [6.361, 3.052, 0.275], [9.026, 5.181, 10.186], [2.966, 7.186, 1.88], [4.723, 3.682, 8.335], [10.366, 3.224, 9.073], [8.184, 6.093, 7.123], [2.615, 10.385, 1.071], [5.081, 7.966, 3.672], [6.058, 8.074, 1.324]], "Sn": [[7.308, 9.77, 1.755], [10.497, 2.353, 5.428], [9.301, 4.774, 8.262], [6.649, 7.401, 7.668], [9.819, 7.509, 3.022], [9.888, 9.903, 10.123], [9.807, 6.108, 5.67], [1.649, 0.455, 7.812], [4.097, 8.968, 1.969], [7.503, 1.483, 4.435], [2.352, 3.315, 3.283], [8.39, 6.944, 10.822], [2.918, 5.301, 0.968], [6.287, 3.83, 7.165], [3.196, 8.72, 6.972], [6.669, 6.81, 2.969], [5.821, 1.426, 1.333], [0.12, 8.086, 7.796], [7.425, 10.499, 7.211]], "Zn": [[4.83, 0.959, 6.392], [9.276, 1.742, 8.01], [5.275, 7.351, 10.547], [10.73, 9.8, 5.046], [0.49, 7.109, 10.745], [5.21, 3.658, 3.747], [10.801, 4.662, 1.35], [10.022, 2.212, 10.616], [4.784, 3.249, 10.172], [5.712, 9.294, 4.848], [4.444, 6.022, 5.097], [7.85, 4.066, 0.761], [2.414, 9.304, 10.133], [2.61, 3.407, 6.253], [2.166, 7.324, 3.888], [1.128, 9.598, 1.946]]}}, "structure_relaxed_by_dft": {"cubic_cell_side_angstrom": 10.948, "positions_angstrom": {"In": [[10.131, 1.331, 2.456], [3.763, 5.774, 8.256], [2.537, 0.11, 4.604], [2.435, 1.426, 0.543], [1.471, 3.667, 9.307], [5.327, 10.534, 9.625]], "O": [[4.439, 1.221, 10.822], [1.09, 2.184, 1.949], [6.807, 9.225, 8.709], [0.262, 0.653, 4.372], [4.626, 7.724, 8.032], [3.383, 1.582, 3.455], [0.314, 9.987, 8.603], [3.973, 4.006, 2.14], [3.016, 7.165, 5.685], [5.961, 0.755, 7.964], [8.784, 0.06, 8.781], [1.513, 9.875, 6.28], [9.716, 4.112, 6.267], [1.122, 3.363, 4.872], [2.56, 9.266, 3.42], [8.631, 8.901, 0.476], [2.003, 7.759, 8.408], [7.087, 8.686, 6.185], [10.792, 6.086, 7.521], [6.884, 0.097, 0.238], [2.197, 4.601, 7.675], [9.782, 7.884, 9.407], [5.967, 5.4, 4.081], [1.454, 4.918, 2.378], [3.214, 10.256, 8.526], [0.16, 1.633, 7.168], [8.257, 0.304, 2.837], [0.296, 6.741, 4.287], [2.901, 3.454, 10.809], [0.671, 8.941, 0.093], [4.084, 5.85, 10.356], [8.666, 6.186, 4.046], [6.425, 0.078, 5.312], [5.435, 10.526, 2.41], [10.214, 0.479, 0.45], [8.671, 0.995, 6.173], [7.881, 3.312, 8.183], [6.387, 2.335, 2.985], [7.957, 8.416, 3.127], [10.08, 6.633, 1.259], [5.581, 5.704, 6.87], [4.137, 10.036, 5.78], [6.814, 6.696, 9.579], [10.618, 9.305, 3.1], [3.605, 4.21, 4.804], [1.514, 1.504, 9.562], [9.55, 3.202, 1.22], [1.132, 5.369, 10.683], [2.908, 1.466, 6.501], [7.469, 5.874, 1.371], [9.163, 2.562, 3.967], [6.117, 2.692, 5.585], [4.278, 8.997, 10.743], [10.012, 8.35, 6.146], [6.361, 3.06, 0.279], [9.02, 5.187, 10.196], [2.982, 7.175, 1.887], [4.711, 3.682, 8.333], [10.371, 3.241, 9.081], [8.203, 6.125, 7.14], [2.618, 10.389, 1.073], [5.092, 7.96, 3.682], [6.058, 8.076, 1.33]], "Sn": [[7.308, 9.777, 1.762], [10.494, 2.348, 5.437], [9.303, 4.784, 8.269], [6.653, 7.411, 7.676], [9.826, 7.504, 3.028], [9.891, 9.907, 10.133], [9.814, 6.114, 5.686], [1.643, 0.457, 7.823], [4.093, 8.971, 1.969], [7.505, 1.485, 4.437], [2.35, 3.315, 3.281], [8.381, 6.955, 10.83], [2.912, 5.294, 0.962], [6.279, 3.828, 7.168], [3.202, 8.732, 6.976], [6.683, 6.812, 2.979], [5.819, 1.431, 1.331], [0.123, 8.088, 7.809], [7.44, 10.508, 7.214]], "Zn": [[4.831, 0.971, 6.397], [9.278, 1.757, 8.029], [5.268, 7.353, 10.553], [10.744, 9.799, 5.041], [0.478, 7.104, 10.747], [5.212, 3.656, 3.744], [10.796, 4.668, 1.335], [10.104, 2.191, 10.622], [4.786, 3.252, 10.172], [5.72, 9.304, 4.84], [4.447, 6.035, 5.091], [7.874, 4.066, 0.724], [2.421, 9.297, 10.131], [2.605, 3.413, 6.249], [2.162, 7.333, 3.896], [1.123, 9.601, 1.938]]}}, "run_times": ["r²SCAN response to a field in our DFT code, 4 runs (99 to 104 atoms): 31 to 35 s each on one H100."]}